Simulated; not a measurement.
{"formula": "Ba6TeSe3S2", "space_group": "C2/m", "property": "band gap", "method": {"name": "HSE06, without phonons or spin–orbit coupling, but for the values that name the coupling", "program": "dft", "known_error": "In our tests on 150 semiconductors to which it gave 1 to 4 eV, HSE06 missed the measured gap by 0.3 eV on average, and was up to about 1 eV too narrow in ionic ones."}, "notes": ["The change that spin–orbit coupling makes to the gap is from HSE06 made self-consistent with it.", "In our tests on 16 gaps under 4 eV, HSE06 with the coupling was 0.2 eV narrower than measured on average, and it can be 1 eV narrower in an ionic crystal.", "Coordinates of k are in the reciprocal axes of the conventional cell."], "values": {"band_gap_eV": 2.54, "gap_type": "indirect", "valence_top_at": "Γ", "conduction_bottom_at": "zone-boundary point k = (1, 0, 0)", "least_direct_gap_eV": 2.59, "least_direct_gap_at": "zone-boundary point k = (1, 0, 0)", "band_gap_with_spin_orbit_eV": 2.35, "least_direct_gap_with_spin_orbit_eV": 2.4}, "structure": {"cell": {"a": 20.36, "b": 4.671, "c": 9.36, "beta": 103.25}, "sites": [["Ba", "4i", 0.1692, 0, 0.5786], ["Ba", "4i", 0.1714, 0, 0.0923], ["Ba", "4i", 0.4971, 0, 0.7367], ["Te", "2a", 0, 0, 0], ["Se", "2c", 0, 0, 0.5], ["Se", "4i", 0.3349, 0, 0.169], ["S", "4i", 0.3315, 0, 0.6632]], "relaxed_in": "r²SCAN+rVV10", "starting_structure": "a calculated one from the Alexandria database"}, "ground_state": {"method": "r²SCAN+rVV10", "program": "dft", "energy_above_hull_meV_per_atom": 25, "band_gap_eV": 2.07, "band_gap_with_spin_orbit_eV": 1.89, "magnetic_order": "none"}, "run_times": {"this_property": ["HSE06 single point with band energies, 2 runs (12 atoms): 15 s (10 k-points, bands at 1 k-point) and 41 s (25 k-points, bands at 8 k-points) on 16 vCPUs (AMD EPYC).", "HSE06+SOC single point with band energies (12 atoms, 10 k-points, bands at 1 k-point): 96 s on 32 vCPUs (AMD EPYC).", "Together these used 66 vCPU-minutes."]}}